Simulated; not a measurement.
{"formula": "PtAs2", "space_group": "Pa-3", "property": "sound speeds, the Debye temperature, and rough estimates of the thermal conductivity", "method": {"name": "Christoffel's equation for sound, starting from the crystal as relaxed in LDA", "program": "dft", "run_in": "LDA", "by_quantity": ["Debye temperature, longitudinal speed of sound, transverse speed of sound: LDA, from the elastic constants"], "in_general": "The elastic constants, from strained cells in the ground state's own method, give the speeds and the Debye temperature. Cahill's model gives the conductivity of a glass, and Slack's formula a rough one for the crystal, with no scattering calculated and the anharmonicity guessed from Poisson's ratio. In our test on 51 measured crystals, with r²SCAN's elastic constants, Slack's was typically off by a factor of 2.6, either way. The ground state's own program gives the stresses. Our own scripts fit the elastic constants to them, and apply the published formulas."}, "structure": {"cell": {"a": 5.943}, "sites": [["Pt", "4a", 0, 0, 0], ["As", "8c", 0.3831, 0.3831, 0.3831]], "relaxed_in": "LDA", "starting_structure": "a measured one from the Crystallography Open Database"}, "values": {"longitudinal_sound_speed_of_a_polycrystal_in_km/s": 5.18, "shear_sound_speed_of_a_polycrystal_in_km/s": 2.97, "Debye_mean_of_the_sound_speeds_in_km/s": 3.28, "highest_sound_speed_in_any_direction_in_km/s": 5.6, "lowest_sound_speed_in_any_direction_in_km/s": 2.67, "acoustic_impedance_of_a_polycrystal_in_MRayl": 56.5, "Debye_temperature_from_the_elastic_constants_in_K": 376, "least_lattice_thermal_conductivity_at_300_K_by_Cahill's_model_in_W/(m_K)": 0.83, "lattice_thermal_conductivity_at_300_K_by_Slack's_formula_in_W/(m_K)": 14.0}, "notes_on_the_results": {"notes": ["Sound, from the elastic constants by the DFT code's LDA: in a polycrystal 5.18 km/s lengthwise and 2.97 in shear, from a bulk modulus of 164 GPa, a shear modulus of 96.5 GPa and a density of 10.91 g/cm³. Its acoustic impedance is 56.5 MRayl.", "The three waves' speeds in km/s are 5.60, 2.67 and 2.67 along a. Over all directions they range from 2.67 to 5.60.", "Debye temperature: 376 K, from a mean speed of 3.28 km/s, which is over the single crystal's directions and weights the slowest waves most.", "Cahill's model gives 0.83 W/(m K) at 300 K for the conductivity that its lattice would have as a glass, which is roughly the least that it could have.", "Slack's formula gives 14 W/(m K) at 300 K, for 12 atoms in the primitive cell and a Grüneisen parameter of 1.52, which is only guessed from Poisson's ratio, 0.25. No scattering of phonons was calculated."]}, "run_times": {"this_calculation": ["LDA relaxation in a fixed cell for the elastic constants, 2 runs (12 atoms, 12×12×12 k-mesh, 4 steps): 74 s to 2.6 min each on 16 vCPUs."]}}